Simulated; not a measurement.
{"film": "amorphous InGaZnO₄", "defect": "an oxygen vacancy", "method": "Plane-wave PAW DFT in VASP 6.6.1, with the potentials In_d, Ga_d_GW, Zn, O and H, at 450 eV, in a periodic amorphous cell of about 72 metal atoms, made self-consistent at the one k-point (¼, ¼, ¼). Each run begins with a rough one in PBEsol, which in a charged cell gives a BRMIX warning, as it starts from neutral atoms. Every run is a single point at a structure that r²SCAN relaxed in our DFT code, in a cell that a learned potential had quenched. A defect's structure is a minimum from a search about one site. It needn't be the lowest there, nor its charge the stable one. The cell has one defect for about 100 O, and a uniform background cancels any charge. Its O are matched to the perfect film's by the least movement, which also names any vacant site, and a distance from the defect is from the nearest of that site and its H. r²SCAN and LAK are meta-GGAs, and HSE06 is a screened hybrid. A shift is a core electron's binding energy, as XPS sees it, less its element's mean in the perfect cell. An initial-state shift has no hole, and is that of the depth of r²SCAN's 1s level, for the metals too. A shift with the hole comes from the cost in total energy of taking an electron from one atom's O 1s, In 3d, Ga 2p or Zn 2p shell and out of the cell, while the valence electrons relax, without spin, and the atoms and the other core electrons are held. That cost less the 1s level's depth is set against its mean over eight O, or two atoms of that metal, drawn at random from the perfect cell, and the difference is added to the initial-state shift. A defect's cell is aligned with the perfect one on the levels of the half of the atoms that lie furthest from the defect. The atoms described are any hydroxyl's O, the nearest metal to any H on metal and, where electrons are trapped, the nearby metal or pair of metals whose spheres gain most s electrons in r²SCAN. Beside an H, those must also match the metals that hold the electrons in our DFT code. If that leaves no O or no metal, the most changed one is added, which is that within 4 Å whose 1s level the defect moves most, up or down. In, Ga and Zn count as bonded to O within 2.65, 2.35 and 2.5 Å, and to H within 2.45, 2.2 and 2.25, and H to O within 1.3.", "film's_making": "The film is modelled by 8 cubic, periodic and stoichiometric cells of 168 atoms, with no surface and no hydrogen of their own. A learned potential cooled each from a melt, at 10 K/ps from 1,900 to 700 K, at no pressure. r²SCAN relaxed the cells to zero pressure, though a cube keeps a shear stress of about 1 GPa, and aged them: it put a vacancy (neutral, and +2) or a proton at each O, or a hydride beside each metal atom, relaxed, undid that and relaxed again, and kept any form that was over 0.04 eV lower with no O–O or metal–metal bond. A wider search can still find lower ones. A sputtered or ALD film isn't made so, and its structure may differ.", "known_errors": "An initial-state shift can have the wrong sign beside a defect: in our first 450 or so defects, r²SCAN's hole added 0.4 to 1.0 eV at a hydroxyl, and took 0.3 to 1.0 eV from a metal with trapped electrons, 0.2 ± 0.1 from a hydride's metal and 0.1 ± 0.2 from an O beside a vacancy. Beside a charged defect that was alone, with no free carriers, the shifts would be roughly 0.2 eV higher for each positive charge and lower for each negative one, which can be 100% of them, and that isn't added. The few drawn atoms leave the zero of the shifts with a hole unsure by about 0.04 eV, or 8% of a shift of 0.5 eV. In five defects' cells, a cutoff of 600 eV or four k-points moved r²SCAN's shifts by at most 0.01 eV, or 2% of their mean size. Between gases, such shifts were within about 5% of those of PySCF with all electrons, though each metal had only two or three gases. No larger cell was tried, and no second code has repeated a film.", "lab_check": "Against hydroxyls' measured O 1s shifts in eight crystalline hydroxides and oxyhydroxides, r²SCAN's were 14% (0.16 eV) off on average, mostly too small, which passes our bar of 25%. LAK's and HSE06's were 12% off. In amorphous InGaZnO₄, ZnGa₂O₄ and ZnAl₂O₄, seven separations of O 1s from a metal's line, less the same in that metal's own oxide, were 92% (0.23 eV) off in r²SCAN, which misses that bar, though the sources themselves scatter by 0.1 to 0.3 eV. The shifts of metal–metal bonds in GaSe and InSe had the right sign and were 33% too small, but are too few for a test. No shift at a vacancy or a hydride was checked.", "series": "XPS shifts: oxygen vacancies in amorphous InGaZnO₄", "cell": {"name": "cell 5, site 89", "atoms_with_no_defect": "In24 Ga24 Zn24 O96", "side_Å": 12.84, "film's_density_g/cm³": 5.84}, "charge": "+2", "metals_about_the_vacant_site_in_the_perfect_film": "InZn3", "atoms_within_4_Å_of_the_defect_or_described_below,_by_their_numbers_in_this_cell,_xyz_in_Å": "the vacant site: 0.00 0.00 0.00; Zn 54: -0.78 1.78 0.26; In 19: -1.40 -1.72 -0.02; O 93: -2.29 0.32 -0.13; O 88: -0.23 -1.40 -1.87; Zn 56: 1.23 -0.09 -2.08; O 98: 1.00 2.12 0.84; O 163: 2.62 -0.38 -0.36; Zn 61: 2.31 0.62 1.34; O 114: -2.14 -1.45 1.94; O 81: 1.50 -0.29 2.87; O 82: 0.02 -3.26 -0.12; Zn 57: -0.44 -1.27 3.03; O 137: -1.54 2.86 -1.20; Ga 37: 1.03 -2.85 -1.70; O 85: 2.32 1.58 -2.23; O 87: -2.15 2.46 1.58; O 121: -2.96 -2.05 -1.38; Ga 25: -3.48 -0.09 -1.67; In 4: 2.50 2.97 -0.50; In 20: -3.38 0.34 1.97; O 102: 0.29 0.67 -3.87", "about_this_form": ["The film doesn't go back once this defect is undone, so its changes include a lasting rearrangement."], "atoms": [{"line": "O 1s of atom 85", "is": "the most changed O within 4 Å", "neighbours_(and_how_many_O_each_metal_has)": "Ga at 1.93 Å (4 O), Zn at 2.01 Å (5 O), Zn at 2.06 Å (4 O), In at 2.23 Å (6 O)", "from_the_defect_Å": 3.59, "in_the_perfect_film": "Ga at 1.90 Å (4 O), Zn at 2.04 Å (5 O), Zn at 2.12 Å (5 O), In at 2.17 Å (6 O)", "moved_from_there_Å": 0.16, "initial-state_shift_in_r²SCAN_eV": 0.54, "of_which_the_change_from_the_perfect_film_eV": 0.51, "shift_with_the_hole_eV": {"r²SCAN": 0.35, "LAK": 0.34, "HSE06": 0.35}}, {"line": "Zn 2p of atom 54", "is": "the most changed metal within 4 Å", "neighbours": "O at 1.90, 1.96, 2.02 and 2.14 Å; nearest metal In at 2.82 Å", "from_the_defect_Å": 1.96, "in_the_perfect_film": "O at 1.94, 1.95, 1.97 and 2.02 Å; nearest metal Zn at 2.84 Å", "moved_from_there_Å": 0.31, "initial-state_shift_in_r²SCAN_eV": 0.59, "of_which_the_change_from_the_perfect_film_eV": 0.55, "shift_with_the_hole_eV": {"r²SCAN": 0.35, "LAK": 0.33, "HSE06": 0.41}}], "other_atoms_within_4_Å": {"columns": "the atom (and its neighbours), its distance from the defect in Å, its initial-state shift in r²SCAN, and the change in that from the perfect film, in eV", "rows": ["In 19 (5 O) 2.22 0.22 0.30", "O 93 (In2GaZn, was In3Ga) 2.31 0.28 0.49", "O 88 (In2GaZn, was InGaZn2) 2.35 0.24 0.07", "Zn 56 (5 O) 2.42 0.51 0.23", "O 98 (InZn3) 2.48 0.34 0.31", "O 163 (InZn3) 2.68 0.07 0.31", "Zn 61 (4 O) 2.74 0.12 0.00", "O 114 (In2Zn2) 3.24 0.42 0.28", "O 81 (InZn3) 3.25 0.34 0.23", "O 82 (InGaZn) 3.26 -0.20 -0.21", "Zn 57 (4 O) 3.32 0.08 0.06", "O 137 (In2Zn, was In3Zn) 3.46 -0.01 -0.30", "Ga 37 (5 O, was 4 O) 3.48 -0.12 0.12", "O 87 (In2GaZn, was InGaZn) 3.63 0.26 0.20", "O 121 (In3Ga) 3.86 -0.07 -0.06", "Ga 25 (5 O) 3.86 0.10 0.25", "In 4 (6 O) 3.92 -0.15 0.08", "In 20 (6 O, was 5 O) 3.92 0.25 0.25", "O 102 (InGaZn2) 3.94 0.21 0.09"]}, "initial-state_shifts_in_r²SCAN_of_the_cell's_95_O": {"mean_change_from_the_perfect_film_of_the_12_within_4_Å_eV": 0.16, "greatest_eV": {"here": 0.85, "at_the_same_sites_in_the_perfect_film": 0.68}, "number_over_+0.8_eV": {"here": 1, "at_the_same_sites_in_the_perfect_film": 0}}, "rough_addition_to_the_shifts_beside_the_defect_if_it_were_alone,_with_no_background_or_free_carriers,_as_a_point_charge_in_the_film's_calculated_static_permittivity_eV": 0.4, "mean_seconds_for_one_hole_on_16_vCPUs,_with_the_last_two_starting_from_r²SCAN's_orbitals": {"the start in PBEsol": 442, "r²SCAN": 722, "LAK": 659, "HSE06": 3756}, "run_times": ["r²SCAN ground state, with core levels and field gradients, in VASP, 2 runs (167 to 168 atoms): 502 to 770 s each on 16 vCPUs (AMD EPYC).", "single points with a core hole in r²SCAN, then LAK, then HSE06, in VASP, 2 runs (167 atoms): 5,291 to 5,873 s each on 16 vCPUs (AMD EPYC).", "LAK ground state, with core levels and field gradients, in VASP (167 atoms): 683 s on 16 vCPUs (Intel Xeon).", "HSE06 ground state, with core levels and field gradients, in VASP (167 atoms): 3,488 s on 16 vCPUs (AMD EPYC)."]}